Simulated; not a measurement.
{"formula": "La3Pd2CuAl3", "space_group": "P-62m", "property": "electric field gradients and quadrupole couplings", "method": {"name": "r²SCAN", "program": "our DFT code", "known_error": "In our tests on 74 crystals, 83 quadrupole couplings of various elements lay typically 10% from the measured ones, and within 25% four times in five, though small ones can be far off."}, "notes": ["The gradients are for atoms at rest. Vzz is the tensor's principal value of largest size. A coupling is the size of eQVzz/h, for the isotope's tabulated quadrupole moment Q (Stone, IAEA, INDC(NDS)-0833, 2021).", "The gradient at Pd is what is left of large parts that cancel. In our repeats of gradients over 0.3 × 10²¹ V/m² that passed our other checks, our DFT code's and VASP's sizes differed by over a quarter at 3 of 36 sites of Pd and 12 of 55 of Pt."], "caution": "Some of these results are doubtful; see the notes after them.", "values": {"sites": {"La": {"Vzz_1e21_V_per_m2": 11.1, "asymmetry": 0.88, "isotope": "139La", "quadrupole_coupling_size_MHz": 55.2, "highest_NQR_line_MHz": 10.9}, "Pd": {"Vzz_1e21_V_per_m2": 15.9, "asymmetry": 0.0, "isotope": "105Pd", "quadrupole_coupling_size_MHz": 254, "highest_NQR_line_MHz": 76.3}, "Cu": {"Vzz_1e21_V_per_m2": -1.77, "asymmetry": 0.0, "Vzz_axis": "along c", "isotope": "63Cu", "quadrupole_coupling_size_MHz": 9.4, "highest_NQR_line_MHz": 4.7}, "Al": {"Vzz_1e21_V_per_m2": 0.55, "asymmetry": 0.27, "isotope": "27Al", "quadrupole_coupling_size_MHz": 1.95, "highest_NQR_line_MHz": 0.577}}}, "structure": {"cell": {"a": 7.361, "c": 4.187}, "sites": [["La", "3f", 0.4181, 0, 0], ["Pd", "2d", "1/3", "2/3", 0.5], ["Cu", "1a", 0, 0, 0], ["Al", "3g", 0.7793, 0, 0.5]], "relaxed_in": "r²SCAN", "starting_structure": "a guess, made by putting other elements into another crystal's structure, and relaxing or resizing it with learned potentials"}, "ground_state": {"method": "r²SCAN", "program": "our DFT code", "energy_above_hull_meV_per_atom": 0, "magnetic_order": "none"}, "notes_on_the_results": {"notes": ["By Löwdin's projections, Cu's d orbitals hold 9.67 electrons, and dxy + dx²−y² − (dxz + dyz)/2 − dz² is +0.04, with z along the axis of Vzz. These counts move charge from anions to cations, so they compare only between sites with like neighbours, and to about 0.03 electron. A positive imbalance makes Vzz more positive, but uneven p orbitals, which aren't counted, often outweigh it.", "At La, Pd and Al, a coarser mesh of k-points may change the gradient by up to a quarter, or by 0.04 × 10²¹ V/m² where it is small.", "Where the asymmetry is near 1, Vzz's sign and axis say little."]}, "run_times": {"this_property": ["Our DFT code, r²SCAN single point with electric field gradients (9 atoms, 2,420 k-points): 18 s on 16 vCPUs (AMD EPYC).", "Our DFT code, r²SCAN single point with electric field gradients (9 atoms, 1,215 k-points): 43 s on 4 vCPUs (AMD EPYC).", "Our DFT code, r²SCAN single point (9 atoms, 588 k-points): 35 s on 4 vCPUs (AMD EPYC).", "Together these used 10 vCPU-minutes."]}}